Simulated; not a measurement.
{"formula": "CrP2S6", "space_group": "R3", "property": "orbital make-up of the electronic states", "method": {"name": "r²SCAN+rVV10, with Löwdin's projections of the states", "program": "our DFT code", "known_error": "In our tests on 61 crystals, our DFT code and VASP agreed within 0.05 eV on a centre and 1 point on a share nine times in ten, but another choice of orbitals often changes a share by 10 to 60% of itself, and typically moves a centre by 0.1 eV, or by 0.3 for an early metal's d and 0.7 for a metal's p."}, "notes": ["Our DFT code projects the states on free atoms' orbitals, made orthogonal by Löwdin's method, and our own script averages over energy, so counts and shares are approximate.", "A shell's centre is the mean energy of the middle 80% of its filled states, over all its element's atoms, and its marks are the means around their 10% and 90% points. Its count includes its share of the bonds, so a formally empty shell has one too.", "Energies are from the Fermi level, and states are counted down to −17 eV. A shell may have gaps between its marks, so its centre is a mean and needn't be a level. Weight in a distant band can pull a mark far out, and the centre too.", "Densities of states are of both spins, and are converged to about 5%, except beside narrow peaks and in dips. Those at the Fermi level are averaged over about 0.1 eV, so beside a steep edge they take in its tail.", "The rest of the states lies in shells that aren't named, such as most elements' outer s, or in no orbital, as between the atoms. Most metals' empty p shells aren't projected on, so their neighbours' counts and shares take in part of that weight.", "The remaining notes are on the crystal's structure and ground state.", "Without a U, r²SCAN+rVV10 can turn an insulating sulfide or selenide with moments into a metal, as r²SCAN did GaV₄S₈ in our tests, though most such metals had no gap in HSE06 either.", "r²SCAN+rVV10 can give a metal moments that are too large, or that the real one lacks, and can choose the wrong order."], "values": {"filled_shells": {"Cr 3d": {"electrons_per_atom": 4.7, "centre_eV": -2.1, "lower_mark_eV": -5.1, "upper_mark_eV": -0.6}, "P 3p": {"electrons_per_atom": 2.9, "centre_eV": null, "lower_mark_eV": null, "upper_mark_eV": -2.4}, "S 3p": {"electrons_per_atom": 4.4, "centre_eV": -2.61, "lower_mark_eV": -6.2, "upper_mark_eV": -0.6}}, "states_at_the_fermi_level_per_eV_per_atom": 0.65, "mean_states_per_eV_per_atom_in_ranges_from_the_fermi_level": {"−1.5 to 0 eV": 0.77, "−0.3 to 0 eV": 0.48, "0 to 0.3 eV": 0.37, "0 to 1.5 eV": 0.075}, "shares_at_the_fermi_level_percent": {"S 3p": 77, "Cr 3d": 16, "P 3p": 3, "the rest": 4}, "states_at_the_fermi_level_per_eV_per_atom_of_its_element": {"Cr 3d": 0.92, "P 3p": 0.088, "S 3p": 0.76}}, "structure": {"cell": {"a": 5.848, "c": 18.893}, "sites": [["Cr", "3a", 0, 0, 0], ["P", "3a", 0, 0, 0.2754], ["P", "3a", 0, 0, 0.3909], ["S", "9b", 0.0146, 0.3576, 0.7499], ["S", "9b", 0.0154, 0.6569, 0.5834]], "relaxed_in": "r²SCAN+rVV10", "starting_structure": "a calculated one from the Alexandria database"}, "ground_state": {"method": "r²SCAN+rVV10", "program": "our DFT code", "energy_above_hull_meV_per_atom": 79, "magnetic_order": "ferromagnetic"}, "notes_on_the_results": {"notes": ["Part of P 3p lies far down, among the s bands, which pull its lower mark down to −13.3 eV, and can pull its centre too, which comes out at −7.29 eV, so neither is given as a value.", "Within 1.5 eV of the Fermi level the density of states, per eV and atom and averaged over about 0.1 eV, is highest (1.06) at −0.70 eV. Within 1.5 eV of the Fermi level it is lowest (0.000) at +1.05 eV."]}, "run_times": {"this_property": ["Our DFT code, r²SCAN+rVV10 single point with density of states (9 atoms, 294 k-points, 2,156-point k-mesh for the density of states, spin-polarised): 2.6 min on 16 vCPUs (AMD EPYC)."]}}